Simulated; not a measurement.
{"step": "CCO* → CO* + C*", "face": "Ir(111)", "about": "Part of a network of reactions for the thermal atomic layer deposition of Ir on itself. The slab was cut from the crystal at rev-vdW-DF2's lattice (a = 3.859 Å), and is 11.1 Å thick, with its lowest 67% of atoms held. In rev-vdW-DF2's tests of this slab with Cl, CO and an adatom, a finer k-mesh than the energies' moved an energy of adsorption by up to 0.02 eV (1.0%), a wider cell (where the site was the same) by 0.05 eV (2.3%), and more held layers by 0.06 eV (2.9%), where the percentages are of those energies' mean size.", "method": "Plane-wave PAW DFT in our DFT code. rev-vdW-DF2 made the structures and vibrations, from starts that learned potentials proposed, and r²SCAN+rVV10, optB88-vdW and RPBE are single points on those structures. optB88-vdW is close kin to rev-vdW-DF2, so their agreement shows little, and RPBE has no dispersion, so it binds large fragments too weakly. A star marks what is adsorbed. Each fragment is alone in its cell on a clean face, where a film that grows is crowded and rough. Energies are electronic, with no zero-point energy unless they say so. The slab is Ir96, with its lowest 64 atoms held, in a cell of 1.03 nm² by 27.5 Å, with a dipole correction. Its k-mesh is 2×2 shifted for structures and 3×3 shifted for energies, which are extrapolated from a Gaussian smearing of 0.2 eV. Each energy had a search for lower electronic states. rev-vdW-DF2's also tested for a magnet, and the other methods have spin only where it found one. Wavenumbers are with the slab held still, so by the reduced mass the stretch of a bond to one of its atoms is too low, by up to about half where that atom is much the lighter. Reactants and products are each at their lowest found, and apart, from runs that aren't among those timed here. Atoms count as bonded within 1.22 times the sum of their covalent radii plus 0.1 Å, and hollows of different stacking aren't told apart.", "search": "The learned potential PET-MAD began 18 scans and 40 guesses with the bonds half made, and refined the lowest, which it also tried at 24 other places. DFT tried 2 of the lowest paths, and a lower one may exist. Moves between sites and conformers are taken to be faster than the step. One calculator jumped between all these structures, which is the likely cause of any warning on its trajectory's energy.", "known_errors": ["Against 15 barriers of small molecules on Ru, Rh, Ir and NiAl, derived from measurements (three are those of functionals that match molecular beams, one of them RPBE), the mean absolute error was 0.41 eV (46% of the mean size) in rev-vdW-DF2, 0.50 (55%) in r²SCAN+rVV10, 0.35 (39%) in optB88-vdW and 0.16 (18%) in RPBE. On average rev-vdW-DF2 put the 7 from the gas 0.56 eV (77%) too low, the 5 splittings on the surface 0.29 eV (31%) too low and the 3 recombinations 0.28 eV (22%) too high. In rev-vdW-DF2, 29 differences between them of over 0.2 eV (0.87 on average) were 58% off, and 86% had the right sign. So rev-vdW-DF2 missed our pass mark (0.2 eV and 25%, with differences under 50% off and 85% right in sign). RPBE met it. Trends between faces are barely tested. No measured case had a halogen, a precursor or a large ligand, or was on Mo or a silicide.", "No measured case had B, Si, P, a bare cluster or a C–C scission, and the error in an energy of formation grows with each atom.", "A random 162 steps were searched again on PET-MAD alone, about three times as hard and from another seed. In rev-vdW-DF2 its top was over 0.1 eV lower (about 14% of a typical barrier) in 24, and that much higher in 11. Only 10 of the lower ones were converged saddles that lead to the products, and those were at most 0.5 eV lower.", "As a test of the program alone, VASP made r²SCAN+rVV10 single points on the same structures for 1099 steps of smaller fragments without spin. Its barriers differed from our DFT code's by a mean 0.004 eV (0.6% of their mean size), and by at most 0.03."], "outcome": "The top is a saddle that was converged on DFT's forces, with a negative curvature along its mode. DFT relaxations from its two sides gave the structures before and after it. Those could stop at 0.05 eV/Å, so either may be a shelf and no true minimum.", "top_above_the_reactants_eV": {"rev-vdW-DF2": 0.49, "r²SCAN+rVV10": 0.39, "optB88-vdW": 0.54, "RPBE": 0.55, "range": "0.16 eV, 32% of their mean size (0.15 eV without RPBE)"}, "reaction_energy_eV": {"rev-vdW-DF2": -0.76, "r²SCAN+rVV10": -0.99, "optB88-vdW": -0.74, "RPBE": -0.71, "range": "0.28 eV, 35% of their mean size (0.25 eV without RPBE)", "signs": "agree"}, "rates": {"about": "By transition-state theory, at kT/h over the highest in free energy of the top and the two sides, with no tunnelling, diffusion or count of equivalent paths. Where two fragments meet, a constant is per site, and is to be multiplied by both coverages. The adsorbate's atoms vibrate harmonically on a rigid slab, with imaginary modes and those under 50 cm⁻¹ raised to that, which understates the entropy of what is loosely bound.", "°C": [200, 300, 400], "forward": {"rev-vdW-DF2_zero_point_change_to_the_top_eV": -0.06, "rev-vdW-DF2_prefactor_over_the_top_at_300_°C_per_s": "2.3e+12", "log10_rate_constant_per_s": {"rev-vdW-DF2": [7.7, 8.6, 9.2], "r²SCAN+rVV10": [8.8, 9.4, 9.9], "optB88-vdW": [7.2, 8.1, 8.8], "RPBE": [7.1, 8.1, 8.7], "range": [1.7, 1.3, 1.2], "range_without_RPBE": [1.6, 1.3, 1.1]}}, "backward": {"rev-vdW-DF2_zero_point_change_to_the_top_eV": -0.04, "rev-vdW-DF2_prefactor_over_the_top_at_300_°C_per_s": "4.0e+12", "log10_rate_constant_per_s": {"rev-vdW-DF2": [-0.4, 1.9, 3.5], "r²SCAN+rVV10": [-1.8, 0.8, 2.6], "optB88-vdW": [-0.7, 1.7, 3.3], "RPBE": [-0.5, 1.9, 3.5], "range": [1.4, 1.1, 0.9], "range_without_RPBE": [1.4, 1.1, 0.9]}}}, "in_rev-vdW-DF2": {"apart": {"CCO*": "C to 3 Ir", "C*": "C to 3 Ir", "CO*": "C to 1 Ir"}, "along_the_path": {"before": {"eV_against_the_top_on_the_structures_mesh": -0.42, "parting_C1–C2_Å": 1.42, "bonded": "C to 3 Ir; C to 1 Ir"}, "top": {"eV_against_the_top_on_the_structures_mesh": 0.0, "parting_C1–C2_Å": 1.85, "bonded": "C to 3 Ir; C to 1 Ir"}, "after": {"eV_against_the_top_on_the_structures_mesh": -0.55, "parting_C1–C2_Å": 2.78, "bonded": "C to 3 Ir; C to 1 Ir"}}, "at_the_top": {"bonds_to_the_slab_Å": {"C1–Ir(s)": [1.93, 1.94, 2.17], "C2–Ir(s)": [1.91]}, "own_bonds_Å": {"C1–C2": 1.85, "C2–O3": 1.17}, "bader_charge_e": -0.48, "bader_charges_e": {"C1": -0.42, "C2": 1.0, "O3": -1.06}, "work_function_eV": {"clean": 5.75, "with_it": 5.89}, "d_band_centre_of_the_bonded_atoms_when_clean_eV": -2.13, "largest_move_of_a_slab_atom_Å": 0.21, "wavenumbers_cm-1": "449i 62 169 352 434 449 558 635 1923", "structure_Å": "C1 0.00 0.00 1.24; C2 -0.01 1.65 2.09; O3 -0.01 1.83 3.24; Ir(s) -1.44 -0.57 0.08; Ir(s) 1.43 -0.58 0.08; Ir(s) -0.01 1.90 0.20"}}, "run_times": ["a search for a fragment's poses with the learned potential PET-MAD (99 atoms): 222 s on 16 vCPUs (AMD EPYC).", "a search for a step's saddles with the learned potential PET-MAD (99 atoms): 398 s on 16 vCPUs (AMD EPYC).", "rev-vdW-DF2 search for a saddle and its ends in our DFT code, with the learned potential PET-MAD choosing the steps (99 atoms): 630 s on 16 vCPUs (AMD EPYC).", "rev-vdW-DF2 relaxation of a slab in our DFT code (96 atoms): 58 s on 16 vCPUs (AMD EPYC).", "rev-vdW-DF2 single point on a slab in our DFT code, with a search for lower electronic states, 3 runs (96 to 99 atoms): 30 to 476 s each on 16 vCPUs (AMD EPYC).", "r²SCAN+rVV10 single point on a slab in our DFT code, with a search for lower electronic states, 2 runs (96 to 99 atoms): 206 to 213 s each on 16 vCPUs (AMD EPYC).", "optB88-vdW single point on a slab in our DFT code, with a search for lower electronic states, 2 runs (96 to 99 atoms): 52 to 66 s each on 16 vCPUs (AMD EPYC).", "RPBE single point on a slab in our DFT code, with a search for lower electronic states, 2 runs (96 to 99 atoms): 39 to 53 s each on 16 vCPUs (AMD EPYC).", "rev-vdW-DF2 force constants of an adsorbate by finite differences in our DFT code (99 atoms): 491 s on 16 vCPUs (AMD EPYC)."]}